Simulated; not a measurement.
{"formula": "Y6WO12", "space_group": "R-3", "property": "band gap's change with temperature", "method": {"name": "the non-adiabatic theory of Allen, Heine and Cardona, with r²SCAN's electrons and harmonic phonons from displaced atoms in a supercell, and a learned potential's thermal expansion", "program": "VASP 6.6.1, with our DFT code for the Born charges, the electronic permittivity and the expansion's effect on the gap; UPET 0.3.1 for the learned potentials; phonopy 4.13.0 to test the phonons; and our own scripts for the force constants, the longest polar waves, Fröhlich's estimate and the expansion", "known_error": "In our tests on tetrahedral group IV, III–V and II–VI semiconductors, 12 slopes near 300 K were typically 12% off measurement, mostly too gentle, and 15 zero-point shifts 40% off (most against the values in Miglio et al., arXiv:2011.12765), mostly too large in size, but other crystals may err far more: in LiH the method missed nearly all of the gap's measured fall from 0 to 300 K."}, "notes": ["Each shift, and each change of the cell, is from the static crystal, whose atoms are at rest. A band edge's shift is positive upward in energy. The edges' wave vectors are the ground state's, and a real or warm crystal may order its valleys otherwise. Excitons, spin–orbit coupling and the phonons' anharmonicity are left out.", "The thermal expansion is by the quasi-harmonic approximation to first order, in the learned potential PET-OMAD, on a structure that the potential relaxed and DFT didn't. Its strains are put on the cell that is given, and DFT gives their effect on the gap.", "Such potentials' expansions are typically 10 to 20% off measurement, and sometimes far more, and they often err on which axis expands more.", "The phonons were calculated in one supercell, of 57 atoms and with one wave vector for its electrons, and interpolated to a mesh of 12×12×12, with a correction for longer polar waves.", "A broadening of the levels by 20 meV leaves the polar phonons' part of the slope unsure by about 20%, and usually too steep.", "With W, spin–orbit coupling can change an edge and its shift.", "Fröhlich's binding, αħω, is what the field of the polar phonons alone would give a carrier at its band edge, and is only for comparison. Its mass is the square of the mean of √m over directions and over the edge's bands, a polar phonon's energy from the edge.", "A band edge's k is in the reciprocal vectors of the cell that is given.", "The gap at 300 K is the ground state's gap without spin–orbit coupling plus the shift, so it has that gap's error.", "The remaining notes are on the crystal's structure and ground state.", "In a wide-gap oxide of Ti, V, Nb, Ta, Mo or W, the gap in r²SCAN is typically 0 to 15% below the measured edge of absorption, by our tests."], "caution": "Some of these results are doubtful; see the notes after them.", "values": {"slope_at_300_K_meV_per_K": -0.94, "zero_point_shift_meV": -921, "shift_at_300_K_meV": -1095, "change_from_0_to_300_K_meV": -174, "band_gap_at_300_K_in_r²SCAN_eV": 2.39, "by_vibrations_at_a_fixed_lattice": {"slope_at_300_K_meV_per_K": -0.99, "zero_point_shift_meV": -934, "shift_at_300_K_meV": -1116}, "by_thermal_expansion": {"slope_at_300_K_meV_per_K": 0.04, "zero_point_shift_meV": 13, "shift_at_300_K_meV": 21}, "valence_edge_at_a_fixed_lattice": {"at": "a point near k = (0.47, −0.4, 0.17)", "slope_at_300_K_meV_per_K": 0.59, "zero_point_shift_meV": 355, "shift_at_300_K_meV": 460}, "conduction_edge_at_a_fixed_lattice": {"at": "a point near k = (0.02, 0.92, 0.04)", "slope_at_300_K_meV_per_K": -0.4, "zero_point_shift_meV": -579, "shift_at_300_K_meV": -656}, "frohlich_coupling": {"hole": 5.1, "electron": 8.2}, "frohlich_binding_meV": {"hole": 364, "electron": 576}, "frohlich_mass_m_e": {"hole": 3.7, "electron": 9.2}, "mean_electronic_permittivity": 4.2, "mean_static_permittivity": 21.2, "mean_polar_phonon_meV": 71, "mean_phonon_meV": 42, "rms_displacement_along_one_axis_pm": {"O": {"0 K": 5.5, "300 K": 8.0}, "Y": {"0 K": 3.5, "300 K": 6.8}, "W": {"0 K": 2.7, "300 K": 5.6}}, "volume_change_in_a_learned_potential_percent": {"0 K": 0.7, "300 K": 1.17}, "axes_change_at_300_K_in_a_learned_potential_percent": {"a": 0.48, "c": 0.22}}, "structure": {"cell": {"a": 9.762, "c": 9.323}, "sites": [["Y", "18f", 0.0419, 0.2546, 0.6439], ["W", "3a", 0, 0, 0], ["O", "18f", 0.0318, 0.2234, 0.4002], ["O", "18f", 0.0377, 0.1825, 0.8878]], "relaxed_in": "r²SCAN", "starting_structure": "a measured one from the Crystallography Open Database"}, "ground_state": {"method": "r²SCAN", "program": "our DFT code", "energy_above_hull_meV_per_atom": 0, "band_gap_eV": 3.49, "band_gap_with_spin_orbit_eV": 3.39, "magnetic_order": "none"}, "notes_on_the_results": {"notes": ["A second learned potential, PET-MAD, gives its own expansion, likewise of a structure that it relaxed, which moves the gap by +12 meV at 0 K and +21 meV at 300 K, with a slope of +0.046 meV/K.", "Halving that mesh moves the shifts at 0 and 300 K by 3 and 3 meV, and the slope by 0.01 meV/K.", "An electron couples so strongly that it may well trap itself, which this theory leaves out.", "The valence edge's shift was taken 0.09 Å⁻¹ from it, at the nearest point that the sums' meshes hold, which makes it less sure.", "In VASP's runs for the vibrations, the gap between the wave vectors of the ground state's edges is 3.45 eV before any shift."]}, "run_times": {"this_property": ["Our DFT code, r²SCAN single point, 8 runs (19 atoms): from 13 s (54 k-points) to 25 s (160 k-points) on 4 vCPUs, summing to 2.9 min.", "Our DFT code, r²SCAN DFPT permittivity and Born charges with their ground state (19 atoms, 54 k-points, 96-point k-mesh for the field's response in a reduced basis): 2.9 min on 16 vCPUs (AMD EPYC).", "The learned potential PET-OMAD, relaxation, and quasi-harmonic phonons in supercells (19-atom unit cell): 2.4 min on 4 vCPUs (Intel Xeon).", "Our DFT code, r²SCAN single point with band energies, 7 runs (19 atoms, 54 k-points, bands at 43 k-points): 6 to 16 s each on 16 vCPUs, summing to 70 s.", "Our DFT code, r²SCAN single point with band energies (19 atoms, 54 k-points, bands at 1 k-point): 7 s on 4 vCPUs (AMD EPYC).", "The learned potential PET-MAD, relaxation, and quasi-harmonic phonons in supercells (19-atom unit cell): 3.9 min on 4 vCPUs (Intel Xeon)."]}}